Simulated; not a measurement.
{"formula": "Cu2MnGeSe4", "space_group": "Pmn2_1", "property": "electric field gradients and quadrupole couplings", "method": {"name": "r²SCAN", "program": "dft", "known_error": "In our tests on 74 crystals, none a known magnet or with a U, 83 quadrupole couplings lay typically 10% from the measured ones, but small ones can be far off, and in four salts with nearly degenerate d orbitals Fe's Mössbauer splittings were mostly 1.6 to 3 times too large."}, "notes": ["The gradients are for atoms at rest. Vzz is the tensor's principal value of largest size. A coupling is the size of eQVzz/h, for the isotope's tabulated quadrupole moment Q (Stone, IAEA, INDC(NDS)-0833, 2021). A site's number counts its element's sites in the structure's order.", "The gradients are those of the magnetic state, whose order, uneven filling of the orbitals or slight distortion can give a site a gradient or an asymmetry that the structure's symmetry forbids. Where it makes a site's atoms differ, the largest is given. An NQR line leaves out the hyperfine field of that order, which would split it.", "The remaining notes are on the crystal's structure and ground state.", "r²SCAN can choose the wrong magnetic order, or give one to a crystal that really has none."], "caution": "The crystal's structure or ground state is in some doubt; see the notes after the results.", "values": {"sites": {"Cu": {"Vzz_1e21_V_per_m2": -1.66, "asymmetry": 0.64, "Vzz_axis": "at 52° to its shortest bond (to Se)", "isotope": "63Cu", "quadrupole_coupling_size_MHz": 8.81, "highest_NQR_line_MHz": 4.7}, "Mn": {"Vzz_1e21_V_per_m2": 1.16, "asymmetry": 0.2, "isotope": "55Mn", "quadrupole_coupling_size_MHz": 9.28, "highest_NQR_line_MHz": 2.76}, "Ge": {"Vzz_1e21_V_per_m2": 0.63, "asymmetry": 0.16, "isotope": "73Ge", "quadrupole_coupling_size_MHz": 2.97, "highest_NQR_line_MHz": 0.495}, "Se1": {"Vzz_1e21_V_per_m2": 29.3, "asymmetry": 0.1}, "Se2": {"Vzz_1e21_V_per_m2": 30.1, "asymmetry": 0.0}, "Se3": {"Vzz_1e21_V_per_m2": 28.5, "asymmetry": 0.04}}}, "structure": {"cell": {"a": 7.981, "b": 6.835, "c": 6.551}, "sites": [["Cu", "4b", 0.2489, 0.173, 0], ["Mn", "2a", 0, 0.3419, 0.4932], ["Ge", "2a", 0, 0.671, 0.9933], ["Se", "2a", 0, 0.3377, 0.881], ["Se", "2a", 0, 0.6884, 0.3602], ["Se", "4b", 0.241, 0.8423, 0.8661]], "relaxed_in": "r²SCAN", "starting_structure": "a calculated one from the Open Quantum Materials Database"}, "ground_state": {"method": "r²SCAN", "program": "dft", "energy_above_hull_meV_per_atom": 12, "magnetic_order": "antiferromagnetic"}, "notes_on_the_results": {"notes": ["By Löwdin's projections, Cu's d orbitals hold 9.81 electrons, and dxy + dx²−y² − (dxz + dyz)/2 − dz² is −0.02, with z along the axis of Vzz. These counts move charge from anions to cations, so they compare only between sites with like neighbours, and to about 0.03 electron. A positive imbalance makes Vzz more positive, but uneven p orbitals, which aren't counted, often outweigh it.", "The remaining notes are on the crystal's structure and ground state.", "Without a U, the gap in r²SCAN of a compound with moments on an open d shell can be several times too narrow."]}, "run_times": {"this_property": ["r²SCAN single point with electric field gradients (32 atoms, 54 k-points, spin-polarised): 83 s on 16 vCPUs (AMD EPYC).", "r²SCAN single point (32 atoms, 54 k-points, spin-polarised): 2.3 min on 16 vCPUs (AMD EPYC).", "Together these used 59 vCPU-minutes."]}}